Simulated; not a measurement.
{"formula": "Y3CuO6", "space_group": "P-1", "property": "point defect", "of": {"defect": "interstitial Y"}, "method": {"name": "r²SCAN supercell at one k-point, searched from several starting structures in PBEsol, relaxed in VASP, given its energies by single points in our DFT code, corrected for its size, and set against HSE06's band edges", "program": "VASP 6.6.1 for the supercells' structures, with our DFT code for their energies, our DFT code for the band edges and the permittivity, and pydefect 0.10.1 for the correction", "known_error": "This sort of defect wasn't checked systematically, but donors' levels deeper than 0.1 eV were 0.4 eV from measured ones on average, and anion vacancies' 0.6 eV; formation energies were 0.5 eV off for Schottky and Frenkel pairs, nearly all in halides, and a like calculation of neutral oxygen vacancies was 0.8 eV off. All those tests but the oxygen vacancies' had VASP's energies for the supercells, and not our DFT code's. The cells weren't relaxed again in our DFT code, which would usually change the energies only slightly."}, "notes": ["Charges from +3 to +1 were calculated, in a supercell of 60 atoms whose images lie 9.9 Å apart. There, at one mean-value k-point, away from Γ, VASP relaxed eleven defect structures with PBEsol, and then, with r²SCAN, the best at each charge that the defect held. A relaxation stops, often at its first step in the second functional, once it is predicted to gain under 4 meV more in the first or 8 meV in the second, and that gain is counted. One that runs out of steps may have up to 50 meV left. The size correction (after Kumagai and Oba) uses a static permittivity of 12 to 21 by axis.", "By these energies the crystal can't form from O₂ at 1000 K and 1 bar (−1.10 eV for O), so, of the growths that its competing phases allow, the one that needs the least of that gas is taken, whether or not it is the best. These energies put the crystal 20 meV per atom above its competing phases of other formulas, which is within the functional's error, so it is taken as level with them, which narrows the chemical potentials' range or fixes them. From its element at 0 K, whatever else that would form, it costs 9.65 eV less.", "The remaining notes are on the crystal's structure and ground state.", "In our tests on oxides and fluorides of Cu or Ag that is beyond divalent, the gap in r²SCAN was typically 45 to 65% narrower than HSE06's, which may itself be too wide."], "caution": "Some of these results are doubtful; see the notes after them.", "structure": {"cell": {"a": 3.579, "b": 5.394, "c": 6.826, "alpha": 91.11, "beta": 102.29, "gamma": 91.53}, "sites": [["Y", "1a", 0, 0, 0], ["Y", "2i", 0.3908, 0.468, 0.73], ["Cu", "1b", 0, 0, 0.5], ["O", "2i", 0.1236, 0.8049, 0.302], ["O", "2i", 0.1499, 0.2904, 0.388], ["O", "2i", 0.4798, 0.7428, 0.9788]], "relaxed_in": "r²SCAN", "starting_structure": "a calculated one from the Open Quantum Materials Database"}, "values": {"host_band_gap_eV": 2.26, "stable_charges": [3, 2, 1, 0], "further_charges_may_be_stable": true, "transition_levels": [{"charges": "+3/+2", "above_valence_band_eV": 0.68, "below_conduction_band_eV": 1.58}, {"charges": "+2/+1", "above_valence_band_eV": 2.08, "below_conduction_band_eV": 0.17}, {"charges": "+1/0", "above_valence_band_eV": null, "below_conduction_band_eV": null}], "formation_energy_with_fermi_level_at_valence_band_top_eV": {"+3": -0.32, "+2": 0.36, "+1": 2.44, "0": null}, "formation_energy_with_fermi_level_in_mid_gap_eV": 2.61, "growth_for_these_energies": {"chemical_potentials_from_elements_at_0_K_eV": {"Y": -9.65}, "in_equilibrium_with": ["the phases into which the crystal would decompose, in its place", "solid Y₂O₃ from the Materials Project", "solid Y₂O₂(O₂) (structure by analogy)"]}, "unpaired_electrons": {"+3": 0, "+2": 1, "+1": 0}}, "ground_state": {"method": "r²SCAN", "program": "our DFT code", "energy_above_hull_meV_per_atom": 20, "magnetic_order": "none"}, "notes_on_the_results": {"notes": ["Aligned by the mean electrostatic potential, HSE06's valence-band top lies 0.73 eV below r²SCAN's, and its conduction-band bottom 0.46 eV above r²SCAN's, whose gap is 1.07 eV with the supercell's settings. Unless it is said below, a deep level stays put while those edges move, so its depth changes by that edge's shift.", "The formation energies and levels are from single points in our DFT code with r²SCAN, at the same k-point, on the structures that VASP relaxed: the perfect cell's and the defect's at charges of +3, +2 and +1. The elements' energies are our DFT code's too, as the chemical potentials are. The structures, the spins, the orbitals that decide which states count, the band masses and the relaxation that follows a capture are VASP's. So are r²SCAN's own gap and band edges above, and the energy by which the perfect crystal traps a carrier, which therefore compares only roughly with the energies here.", "The level (+1/0) isn't settled: at a charge of 0, its electron might trap itself in so polar a crystal, and no distortion that would trap it was calculated. It isn't known whether the defect can turn negative.", "At a charge of +3, it has 6 O at 2.14 to 2.36 Å, and one Cu atom has moved 1.7 Å away from it. At a charge of +2, with one unpaired electron and 54% of the atoms' spin on one Cu, it has 6 O at 2.14 to 2.36 Å, and one Cu atom has moved 1.7 Å away from it. At a charge of +1, it has 6 O at 2.17 to 2.41 Å, and one Cu atom has moved 1.7 Å away from it.", "At a charge of +3 the defect can capture an electron from the conduction-band bottom, which frees 1.58 eV. Its luminescence isn't settled, since the defect has no clear centre, which the size correction needs for a change of charge with the atoms held, so these numbers are only for information. The energy that the atoms then give to phonons is uncertain, since before they move the captured carrier may lie partly in a band, so it isn't given, and nor is what follows from it. Any error in HSE06's gap passes into these energies. The electron is taken from its band's edge, though by this method it first traps itself in this crystal, by at least 0.42 eV, which would lower the zero-phonon line by as much.", "Where this defect's charge is +3, +2 or +1, an atom has left its site, or a carrier lies some way off, so the defect has no clear centre. The size correction's point charge is then put at whichever of several places, among the defect's parts, makes the correction largest. One point charge describes so extended a defect only roughly, so those energies and their levels are less sure.", "These further numbers aren't settled. With a calculated band mass of 2 free-electron masses, a hydrogen-like model would bind the electron at a charge of 0 by roughly 0.11 eV.", "These numbers aren't settled, and are only for information. With the Fermi level at the valence-band top, the formation energy came out at 4.59 eV or less at a charge of 0. A bound isn't a run's energy, but that of the next charge with a weakly bound carrier added.", "With the Fermi level less than 0.11 eV above the valence-band top its energy is below zero, so it would form until it had pushed the Fermi level back.", "The size correction reaches 1.7 eV, so the energy at a charge of +3 is less sure. The level (+3/+2) lies inside r²SCAN's own valence band, and would leave the gap if it moved with that edge to HSE06's. The level (+2/+1) lies inside r²SCAN's own conduction band, and would leave the gap if it moved with that edge to HSE06's. By this method, the last hole at a charge of +3 is bound hardly more deeply, if at all, than one that traps itself in the perfect crystal, which gains at least 0.58 eV with its self-interaction avoided. So it may belong or pass to the host, and that charge may not be stable. Each charge's spin was chosen at a k-point that splits degenerate levels, and in PBEsol unless another came close there, so a higher one may be the true one. Only its likeliest places were calculated, so a lower one may have been missed. Only the nearest neighbours are listed, so longer bonds may be left out. Where Y has a partly filled d shell, its levels are less sure, since r²SCAN misplaces such a shell."]}, "run_times": {"this_property": ["Our DFT code, r²SCAN single point, 5 runs: from 9 s (10 atoms, 84 k-points) to 1.8 min (61 atoms, 1 k-point, spin-polarised, charged cell) on 4 vCPUs, summing to 3.4 min.", "Our DFT code, HSE06 single point with band energies (10 atoms, 128 k-points, bands at 1 k-point): 2.6 min on 16 vCPUs (AMD EPYC).", "Our DFT code, r²SCAN single point with band energies (10 atoms, 144 k-points, bands at 4 k-points): 10 s on 4 vCPUs (AMD EPYC).", "Our DFT code, r²SCAN DFPT Γ-point phonons, permittivity and Born charges with their ground state (10 atoms, 192 k-points, further k-points of its own for the field's response): 38 s on 16 vCPUs (Intel Xeon).", "pydefect, finite-size charge corrections, 17 runs: 2 to 4 s each on 4 vCPUs, summing to 46 s.", "Its runs, timed or not, include those on the perfect crystal, and any on an element, but not those behind its hull of competing phases."]}}